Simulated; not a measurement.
{"formula": "Ni3PtSi4", "space_group": "P2_1/m", "property": "surface energy and work function", "of": {"face": "(0 0 1)", "termination": "Si, with Ni at 0.65 Å beneath it as cut"}, "method": {"name": "r²SCAN on a slab", "program": "dft", "known_error": "In our r²SCAN tests, work functions were 0.2 eV too low on average and up to 0.7 (37 faces of 16 crystals), and five elements' mean surface energies within 21% of measurement; compounds' are untested."}, "notes": ["The slab has no spin, so any moment that Ni would take up at the face is left out.", "The surface stress is rough: in our test on one face of a metal, it went from 0.8 to 1.9 N/m with the mesh and the thickness.", "The cut breaks 11.2 Ni–Ni (2.83 Å), 11.2 Ni–Si (2.26 Å) and 11.2 Pt–Si (2.49 Å) bonds per nm², for the two new faces together.", "The slab is bare and stoichiometric. A learned potential (PET-OMat) chose its cut and starting positions, from which r²SCAN relaxed it. A reconstruction may have been missed, and no other thickness was tried.", "The values leave out spin–orbit coupling."], "structure": {"cell": {"a": 5.217, "b": 3.423, "c": 11.401, "beta": 90.28}, "sites": [["Ni", "2e", 0.0028, 0.25, 0.3506], ["Ni", "2e", 0.5063, 0.25, 0.9011], ["Ni", "2e", 0.5065, 0.25, 0.4096], ["Pt", "2e", 0.0048, 0.25, 0.8423], ["Si", "2e", 0.1781, 0.25, 0.5401], ["Si", "2e", 0.2009, 0.25, 0.0415], ["Si", "2e", 0.6632, 0.25, 0.219], ["Si", "2e", 0.676, 0.25, 0.6957]], "relaxed_in": "r²SCAN", "starting_structure": "an ordered model of a disordered alloy, made by putting other elements into a structure from the Materials Project or the Crystallography Open Database and relaxing it with the learned potential PET-OMat", "slab": {"atoms": 32, "thickness_A": 11.4, "surface_cell": {"a": 5.22, "b": 6.85, "gamma": 90.0}}}, "values": {"surface_energy_J_per_m2": 1.73, "work_function_eV": 4.72, "tensile_surface_stress_averaged_over_directions_N_per_m": 1.2, "outer_atoms_move_out_from_slab_middle_A": {"Si": {"least": -0.24, "greatest": -0.04}}}, "ground_state": {"method": "r²SCAN", "program": "dft", "energy_above_hull_meV_per_atom": 6, "magnetic_order": "none"}, "notes_on_the_results": {"notes": ["Relaxing doubles the face's cell."]}, "run_times": {"this_property": ["The learned potential PET-OMat, first guess at the structure, which DFT may not use (16 atoms): 10 s on 4 vCPUs (AMD EPYC).", "The learned potential PET-OMat, screening and relaxations of candidate slabs, 3 runs (at most 112 atoms): from 36 s (1 face) to 7.6 min (14 faces) on 16 vCPUs, summing to 10 min.", "r²SCAN relaxation in a fixed cell, 4 runs (cell with vacuum): from 30 s (32 atoms, 42 k-points, 6 steps) to 2.3 min (64 atoms, 24 k-points, 5 steps) on 16 vCPUs, summing to 5.1 min.", "r²SCAN single point, 8 runs: from 33 s (16 atoms, 1,040 k-points) to 2.1 min (64 atoms, 55 k-points, cell with vacuum) on 16 vCPUs, summing to 10 min.", "Together these used 6.7 vCPU-hours.", "These runs were for 4 cuts of its faces together."]}}